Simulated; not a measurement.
{"material": "amorphous Ni₅₀B₂₅W₁₇Ta₈", "nominal_atomic_percent": {"B": 25.0, "Ni": 50.0, "Ta": 8.0, "W": 17.0}, "how_its_cells_were_made": "The learned potential PET-MAD-S 1.6 cooled 6 melts of about 100 atoms (starting temperature 4200 to 4500 K) at 120 K/ps, with its pressure corrected to DFT's, to 45% of their starting temperature, and then to 300 K in a few ps. VASP, in r²SCAN at one k-point, without spin, then relaxed each glass's atoms and volume at 0 K. So fast a quench leaves more disorder than a real glass has, and the composition may really crystallise or unmix.", "cell": "Number 5 of 6. One cell's values scatter about the glass's.", "atoms_in_the_cell": {"B": 24, "Ni": 49, "Ta": 8, "W": 17}, "structure": {"method": "A learned potential's quench, relaxed in r²SCAN by VASP.", "cubic_cell_side_angstrom": 10.251, "positions_angstrom": {"B": [[3.03, 5.97, 5.95], [4.11, 2.56, 8.54], [8.06, 7.1, 7.55], [0.14, 3.29, 9.83], [9.79, 6.87, 0.45], [7.59, 2.63, 5.27], [0.19, 0.99, 3.81], [0.73, 5.67, 0.85], [4.64, 9.62, 9.72], [6.83, 1.49, 6.43], [5.33, 4.77, 3.54], [7.43, 3.42, 6.89], [9.44, 1.72, 7.5], [3.21, 6.06, 9.14], [1.09, 0.32, 9.19], [6.16, 0.24, 9.58], [4.59, 8.92, 6.52], [3.01, 3.41, 0.7], [1.06, 7.92, 3.99], [8.49, 8.76, 8.29], [0.4, 4.82, 6.62], [8.87, 5.31, 3.69], [6.1, 8.03, 2.53], [5.87, 1.93, 1.9]], "Ni": [[6.4, 9.82, 5.9], [9.64, 1.28, 9.65], [4.09, 3.12, 4.38], [7.17, 4.43, 10.08], [1.85, 4.53, 9.64], [0.32, 4.49, 4.52], [3.37, 2.45, 6.7], [5.65, 3.06, 6.09], [9.23, 7.32, 4.27], [9.06, 3.04, 0.97], [9.31, 3.32, 6.24], [9.91, 9.36, 3.34], [8.56, 3.15, 8.61], [3.59, 7.96, 9.77], [7.71, 0.54, 8.0], [6.06, 10.14, 1.74], [1.71, 2.12, 10.18], [4.07, 1.19, 2.74], [7.89, 7.0, 9.68], [10.22, 7.65, 7.64], [8.79, 5.45, 1.52], [0.81, 3.18, 7.9], [1.09, 6.54, 5.44], [0.48, 6.09, 2.88], [4.37, 3.58, 2.1], [5.93, 8.2, 0.43], [1.36, 6.97, 9.6], [0.77, 9.09, 5.63], [7.21, 6.31, 3.34], [1.85, 5.89, 7.58], [9.02, 5.92, 6.21], [7.53, 9.14, 3.82], [10.08, 10.12, 7.62], [2.57, 1.09, 8.24], [3.94, 8.39, 1.92], [8.51, 8.59, 6.22], [1.89, 2.33, 3.78], [4.52, 4.11, 9.95], [5.2, 6.29, 9.32], [4.15, 7.07, 7.26], [7.82, 9.63, 10.17], [7.05, 1.88, 0.21], [6.15, 2.88, 8.46], [4.77, 6.73, 3.43], [2.14, 4.13, 5.91], [5.13, 9.17, 3.87], [7.35, 4.6, 5.01], [0.62, 1.18, 1.85], [4.9, 5.35, 5.41]], "Ta": [[2.3, 8.91, 7.75], [1.11, 1.48, 5.97], [5.92, 5.9, 1.33], [3.89, 0.56, 5.35], [6.45, 7.3, 5.53], [8.42, 0.74, 2.04], [2.2, 9.94, 3.39], [9.64, 5.39, 8.79]], "W": [[6.38, 1.26, 4.0], [2.56, 10.0, 0.47], [8.33, 8.0, 1.79], [5.06, 0.64, 7.73], [9.19, 2.86, 3.62], [4.42, 1.54, 0.21], [3.05, 5.88, 1.23], [1.3, 8.01, 1.7], [4.07, 4.56, 7.6], [2.79, 5.15, 3.75], [1.2, 3.77, 1.88], [3.22, 7.94, 4.96], [6.66, 5.36, 7.63], [10.13, 8.94, 9.91], [7.07, 3.65, 2.46], [6.19, 8.44, 8.19], [8.8, 0.67, 5.33]]}}, "density": {"method": "The volume that VASP's r²SCAN gave after the learned potential's quench.", "known_error": "Against 31 measured amorphous metals it was 3% high on average, and its root-mean-square error in a change was 9%.", "g_per_cm3": 11.9}, "resistivity": {"method": "Calculated by the Kubo–Greenwood formula, in r²SCAN without spin, by our plane-wave PAW DFT code, at 500 eV on a shifted 3×3×3 mesh. The formula's delta function is broadened to a half-width of 0.1 eV at 1/e of its height. The conductivity is averaged over the axes. The structure is VASP's relaxed one, with no thermal motion, so the temperature enters only by the Fermi function. Spin–orbit coupling, localisation beyond the cell, and a real sample's impurities, voids and surfaces are left out.", "known_error": "It narrowly missed our bar on 93 measured amorphous metals with under 40% of Mn, Fe and Co. It was about 10% low on average, and the root-mean-square error of the logarithm was 26% (32% among films), against 53% for one constant. By a split made afterwards, the 71 that are based on transition metals give 21% against 28%, with 83% of clearly different pairs in the right order, where our bar is 85%. All ten that measure over 300 µΩ cm came out at 0.4 to 0.7 of that. Only one of the 93 held nitrogen, and none was a boride or phosphide of an early transition metal.", "cautions": ["Some of these results are doubtful; see the notes after them."], "at_300_k_microohm_cm": 186.0, "at_other_broadenings_microohm_cm": {"0.05 eV": 198.0, "0.2 eV": 172.0, "0.4 eV": 162.0}, "notes_on_the_results": {"cautions": ["In this cell, the program found no broadening at which the conductivity is level at 300 K.", "Among the checked alloys that were calculated at 100 to 200 µΩ cm, one constant did as well as this method (22%), so a small difference from another such alloy may not be real."]}}, "density_of_states": {"method": "Our sums over the same levels, in r²SCAN without spin, by our plane-wave PAW DFT code, each broadened by exp(−x²/s²) with s = 0.15 eV, and counting both spins.", "known_error": "It wasn't checked against measurements. A measured Sommerfeld coefficient is larger than the bare one, by the electrons' coupling to vibrations and spins.", "at_the_fermi_level_per_ev_and_atom": 0.61}, "run_times": ["r²SCAN ground state and Kubo–Greenwood sums in our DFT code (98 atoms): 173 s on 16 vCPUs (AMD EPYC)."]}